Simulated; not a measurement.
{"formula": "MnAu5Zn6", "space_group": "Immm", "property": "orbital make-up of the electronic states", "method": {"name": "r²SCAN, with Löwdin's projections of the states", "program": "our DFT code", "known_error": "In our tests on 61 crystals, our DFT code and VASP agreed within 0.05 eV on a centre and 1 point on a share nine times in ten, but another choice of orbitals often changes a share by 10 to 60% of itself, and typically moves a centre by 0.1 eV, or by 0.3 for an early metal's d and 0.7 for a metal's p."}, "notes": ["Our DFT code projects the states on free atoms' orbitals, made orthogonal by Löwdin's method, and our own script averages over energy, so counts and shares are approximate.", "A shell's centre is the mean energy of the middle 80% of its filled states, over all its element's atoms, and its marks are the means around their 10% and 90% points. Its count includes its share of the bonds, so a formally empty shell has one too.", "In our tests against measurement (in arXiv:1505.05245 and arXiv:2007.11150), r²SCAN put the d states of Zn and Cd 1.6 to 3.2 eV too high.", "Energies are from the Fermi level, and states are counted down to −12 eV, or −17 for Zn 3d. A shell may have gaps between its marks, so its centre is a mean and needn't be a level. Weight in a distant band can pull a mark far out, and the centre too.", "Densities of states are of both spins, and are converged to about 5%, except beside narrow peaks and in dips. Those at the Fermi level are averaged over about 0.1 eV, so beside a steep edge they take in its tail.", "These states are calculated without spin–orbit coupling, which would split Au 5d.", "The remaining notes are on the crystal's structure and ground state.", "r²SCAN can give a metal moments that are too large, or that the real one lacks, and can choose the wrong order."], "caution": "Some of these results are doubtful; see the notes after them.", "values": {"filled_shells": {"Mn 3d": {"electrons_per_atom": 5.6, "centre_eV": -3.51, "lower_mark_eV": -5.5, "upper_mark_eV": -1.6}, "Au 5d": {"electrons_per_atom": 9.8, "centre_eV": -5.3, "lower_mark_eV": -7.3, "upper_mark_eV": -3.8}, "Zn 3d": {"electrons_per_atom": 10.0, "centre_eV": -7.94, "lower_mark_eV": -8.4, "upper_mark_eV": -7.0}}, "states_at_the_fermi_level_per_eV_per_atom": 0.28, "mean_states_per_eV_per_atom_in_ranges_from_the_fermi_level": {"−1.5 to 0 eV": 0.28, "−0.3 to 0 eV": 0.26, "0 to 0.3 eV": 0.25, "0 to 1.5 eV": 0.35}, "shares_at_the_fermi_level_percent": {"Mn 3d": 15, "Au 5d": 9, "Zn 3d": 1, "the rest": 75}, "states_at_the_fermi_level_per_eV_per_atom_of_its_element": {"Mn 3d": 0.5, "Au 5d": 0.061, "Zn 3d": 0.005}}, "structure": {"cell": {"a": 4.129, "b": 7.279, "c": 12.378}, "sites": [["Mn", "2a", 0, 0, 0], ["Au", "2d", 0.5, 0, 0.5], ["Au", "4i", 0, 0, 0.3221], ["Au", "4j", 0.5, 0, 0.1519], ["Zn", "4h", 0, 0.2365, 0.5], ["Zn", "8l", 0, 0.2581, 0.1666]], "relaxed_in": "r²SCAN", "starting_structure": "a calculated one from the Alexandria database"}, "ground_state": {"method": "r²SCAN", "program": "our DFT code", "energy_above_hull_meV_per_atom": 27, "magnetic_order": "ferromagnetic"}, "notes_on_the_results": {"notes": ["Within 1.5 eV of the Fermi level the density of states, per eV and atom and averaged over about 0.1 eV, is highest (0.49) at the upper end of that range. Within 1.5 eV of the Fermi level it is lowest (0.24) at +0.20 eV.", "The rest of the states lies in shells that aren't named, such as most elements' outer s, or in no orbital, as between the atoms. At the Fermi level it is so large that the named shells are a poor description. Most metals' empty p shells aren't projected on, so their neighbours' counts and shares take in part of that weight."]}, "run_times": {"this_property": ["Our DFT code, r²SCAN single point with density of states, 2 runs (12 atoms, 17×17×17 k-mesh for the density of states, spin-polarised): 3.3 min (9×9×9 k-mesh) and 5.3 min (14×14×14 k-mesh) on 16 vCPUs (AMD EPYC)."]}}